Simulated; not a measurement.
{"material": "amorphous SiO₂/largely crystalline HfO₂ with an oxide layer of 50% Gd and 50% P", "family": "dipole layers between amorphous silica and largely crystalline hafnia", "design": {"dopant": "P", "codopant": "Gd", "share": 50}, "added_cations_1e14_per_cm2": {"Gd": 3.63, "P": 3.63}, "method": "Learned potentials made this structure. NEP89 quenched the two films, and PET-MAD relaxed them, and then, with every mass set to 25 u, melted the middle of the stack at 5000 K, held it at 3200 K for 4.5 ps, cooled it to 1400 K in 9 ps and then to 100 K, and relaxed it. r²SCAN in VASP at 420 eV (PAW, Γ point, dipole correction) then relaxed it for up to 12 steps, towards 0.12 eV/Å. Atoms tagged 0 stayed where the potentials put them, and those tagged 2 moved as one body. A threshold shift is the vacuum step of a blank, which is the same stack with a layer of HfO₂, less this stack's. The learned potential is poor for open 4f shells, so it melted Y in place of Gd, and only the DFT relaxation tells the two apart. There Gd is trivalent, with its 4f electrons held in the core, so their levels are left out of the gap. In trials with P alone, no chain of bonds joined the silica to the hafnia in 3 of 16 cells. The shift of such a cell is that of two separate faces with the oxide between them, and not of a bonded gate stack. Our DFT code has no PAW file of Eu, Gd or Yb with 4f in the core, so VASP calculated these cells. The undoped ones are our DFT code's.", "check_against_measurements": "This method missed its check: for six elements, differences between mean shifts were 0.32 V off, where 0.25 was allowed and predicting no change gives 0.44. That supports a large change's direction, and not its size. The other quantities are unchecked. Measured with Gd alone, in other stacks: about −0.35 V from a cap of unknown dose, though +0.11 V without the gate's silicon overlayer (Caraveo-Frescas et al., Applied Physics Letters, 2012). No measured shift was compared for P.", "limits": "There is no silicon channel, gate metal or fixed charge, and the layer was put at the interface by hand. The potentials have no explicit long-range electrostatics. PET-MAD's energies favour large dipoles more than r²SCAN's do, so it probably exaggerates differences between layers. The slab's free faces can set its gap. The melt's height is fixed by an assumed volume for each oxide, which the added thickness mostly repeats.", "note": "This is one small glass. Its step scatters from glass to glass by 0.6 to 1.2 V, depending on the layer, so only the mean of many is a prediction. A state's shares are of its weight inside VASP's PAW spheres, and another division would give other shares.", "zero_of_the_shifts": "The blank only adds HfO₂ to HfO₂, which should shift nothing, yet its vacuum step lies 0.26 ± 0.05 V from that of the stack with no layer, for an unknown cause. So the zero of these shifts is unsure by about that much, and those from the blank were mostly more negative than the measured ones.", "threshold_shift_of_all_cells_V": {"mean": -0.364, "standard_error": 0.089, "cells": 127, "mean_from_the_stack_with_no_layer": -0.092}, "r2SCAN": {"vacuum_step_hafnia_less_silica_eV": -0.451, "slab_gap_eV": 4.001, "highest_filled_state_shares": {"O": 0.89, "Si": 0.0, "Hf": 0.1, "Gd": 0.0, "P": 0.0}, "lowest_empty_state_shares": {"O": 0.16, "Si": 0.0, "Hf": 0.83, "Gd": 0.01, "P": 0.0}, "threshold_shift_V": -1.244, "largest_force_left_eV_per_angstrom": 0.242, "dopants": {"Gd": {"effective_coordination_number": 4.85, "oxygen_bond_angstrom": 2.241, "share_of_its_oxygens_on_Si": 0.3, "share_of_its_oxygens_on_Hf": 0.5}, "P": {"effective_coordination_number": 3.91, "oxygen_bond_angstrom": 1.531, "share_of_its_oxygens_on_Si": 0.19, "share_of_its_oxygens_on_Hf": 0.44}}, "Si_O_Si_bridges": 43, "oxygens_on_one_Si": 10, "O_O_bonds": 0}, "structure_from_the_learned_potentials": {"cell_angstrom": [10.5, 10.5, 30.0], "elements": "O O O O O Si Si O O O O O O O Si O O Si O O O Si Si Si Si O O Si O O O Si O Si O O O O O O O Si O O O Si O Si O O Si Si O O Si O Si O O Si Si O O O Si O Si O O Si O Si O O O O Hf Hf O Hf Hf O O O O O O O O Hf O O Hf Hf O Hf O Hf Hf O O O Hf O Hf Hf O Hf O Hf O O O O Hf O Hf Hf O Hf O Hf O Hf O O O O O O O O O O O O O O O Hf Hf Hf O O Gd P P Gd O Gd O O O O O O P O O O O Gd O O O O O P", "tags": "000100001100000111100001011101001111100100100110101111101101001110011110211212212211111222212122211111211222112122121222111211122212112221212112111111111111111111111111", "positions_angstrom": [[8.595, 2.858, 5.312], [7.49, 2.323, 7.622], [4.572, 2.184, 7.907], [4.31, 6.699, 12.118], [8.938, 7.068, 8.564], [7.246, 3.088, 6.213], [4.482, 1.883, 6.317], [7.182, 4.684, 6.496], [8.203, 3.291, 11.958], [5.794, 0.068, 9.504], [0.291, 10.341, 7.977], [3.583, 8.041, 5.86], [9.866, 8.601, 6.27], [5.073, 6.066, 6.424], [10.054, 2.414, 5.914], [10.11, 4.904, 11.633], [2.047, 5.461, 12.184], [4.766, 1.346, 9.343], [3.724, 1.296, 12.754], [5.875, 2.416, 5.633], [7.478, 7.368, 6.462], [3.532, 6.531, 6.464], [8.811, 2.454, 8.544], [4.185, 8.325, 11.934], [6.568, 6.095, 6.999], [8.813, 3.772, 9.471], [3.322, 0.716, 9.731], [4.693, 2.458, 12.164], [2.935, 6.519, 7.985], [3.466, 4.989, 10.058], [10.207, 0.818, 5.576], [3.209, 9.513, 6.448], [4.215, 3.989, 12.391], [0.301, 8.988, 11.242], [10.288, 9.892, 12.526], [3.577, 0.154, 15.31], [9.084, 1.168, 9.493], [2.65, 5.409, 5.65], [6.499, 6.269, 8.62], [5.098, 2.332, 10.606], [4.184, 0.282, 6.072], [2.167, 3.931, 6.192], [1.048, 5.836, 9.703], [8.343, 9.506, 8.089], [10.048, 2.59, 7.524], [7.642, 6.87, 9.582], [6.615, 4.177, 14.491], [9.527, 10.202, 8.986], [7.901, 5.824, 10.782], [0.786, 3.398, 5.488], [3.572, 5.299, 11.664], [3.174, 0.123, 13.763], [9.616, 9.175, 10.207], [3.648, 8.491, 10.414], [0.776, 5.925, 11.305], [2.064, 4.099, 7.826], [2.891, 9.667, 9.602], [1.502, 9.685, 10.446], [1.741, 9.798, 5.852], [8.708, 4.413, 10.968], [8.673, 8.107, 7.294], [3.147, 9.31, 8.05], [0.481, 7.474, 11.703], [7.568, 0.063, 11.467], [6.512, 9.66, 10.712], [3.262, 2.797, 5.787], [2.335, 5.307, 8.897], [7.057, 8.256, 10.136], [9.079, 5.626, 16.446], [9.062, 4.289, 17.351], [9.732, 2.947, 16.765], [0.245, 10.005, 6.386], [3.92, 2.804, 24.621], [5.316, 2.755, 20.914], [1.882, 7.465, 20.214], [1.478, 2.804, 24.682], [8.972, 0.877, 20.442], [2.627, 4.553, 24.256], [9.128, 8.053, 22.667], [8.807, 1.202, 16.72], [0.039, 6.302, 23.157], [9.168, 9.808, 24.618], [4.786, 6.351, 21.052], [10.131, 6.221, 21.026], [10.2, 0.033, 17.34], [5.048, 9.84, 21.056], [3.405, 3.848, 16.835], [9.168, 2.807, 24.62], [6.726, 2.805, 24.675], [2.626, 1.053, 24.255], [6.407, 1.056, 22.856], [2.521, 10.162, 20.322], [7.873, 4.555, 24.249], [0.888, 6.16, 19.258], [1.478, 9.801, 24.68], [0.041, 2.805, 23.151], [9.13, 1.061, 22.664], [5.942, 6.66, 19.466], [4.144, 0.971, 20.181], [4.472, 7.981, 18.954], [1.81, 4.734, 20.17], [10.268, 9.779, 21.109], [2.627, 8.052, 24.257], [3.286, 9.119, 13.074], [9.114, 8.239, 20.522], [5.289, 6.305, 23.147], [6.403, 4.556, 22.858], [7.874, 8.054, 24.249], [0.471, 8.904, 14.762], [6.682, 2.874, 19.137], [3.88, 1.056, 22.67], [3.625, 0.097, 18.17], [6.727, 6.306, 24.673], [3.92, 9.808, 24.627], [3.485, 8.429, 20.662], [3.878, 8.059, 22.67], [1.406, 0.301, 18.544], [7.876, 1.056, 24.247], [1.155, 1.054, 22.866], [0.042, 9.803, 23.151], [7.589, 6.828, 20.624], [8.549, 4.922, 20.64], [9.602, 4.706, 18.872], [5.289, 2.805, 23.148], [1.568, 8.907, 17.595], [2.293, 6.028, 17.601], [0.111, 1.395, 19.629], [1.153, 4.556, 22.87], [1.48, 6.302, 24.688], [3.923, 6.305, 24.624], [7.926, 9.705, 20.062], [6.728, 9.806, 24.675], [9.876, 7.579, 18.776], [2.829, 2.413, 20.294], [9.124, 4.561, 22.665], [3.876, 4.559, 22.667], [9.168, 6.304, 24.629], [8.184, 2.866, 20.645], [1.155, 8.049, 22.868], [3.73, 1.684, 16.852], [5.289, 9.806, 23.152], [3.591, 4.187, 20.58], [5.032, 2.032, 18.455], [6.405, 8.056, 22.858], [6.882, 5.665, 16.019], [6.29, 2.715, 14.606], [3.606, 5.226, 17.388], [10.098, 8.413, 16.81], [4.562, 6.132, 16.569], [3.608, 8.61, 17.064], [8.052, 9.532, 16.631], [7.423, 3.879, 17.392], [7.925, 1.403, 18.492], [9.693, 0.618, 14.529], [7.234, 7.664, 15.224], [5.54, 9.179, 11.944], [0.276, 10.177, 14.009], [6.047, 2.196, 13.102], [6.887, 7.465, 17.641], [5.586, 9.246, 16.343], [5.086, 2.402, 15.417], [8.322, 1.403, 12.792], [7.506, 1.834, 14.976], [4.345, 5.072, 18.789], [1.557, 0.5, 13.775], [6.779, 4.822, 19.604], [1.855, 1.683, 17.22], [6.898, 8.531, 16.449]]}, "structure_after_r2SCAN": {"cell_angstrom": [10.5, 10.5, 30.0], "elements": "O O O O O Si Si O O O O O O O Si O O Si O O O Si Si Si Si O O Si O O O Si O Si O O O O O O O Si O O O Si O Si O O Si Si O O Si O Si O O Si Si O O O Si O Si O O Si O Si O O O O Hf Hf O Hf Hf O O O O O O O O Hf O O Hf Hf O Hf O Hf Hf O O O Hf O Hf Hf O Hf O Hf O O O O Hf O Hf Hf O Hf O Hf O Hf O O O O O O O O O O O O O O O Hf Hf Hf O O Gd P P Gd O Gd O O O O O O P O O O O Gd O O O O O P", "tags": "000100001100000111100001011101001111100100100110101111101101001110011110211212212211111222212122211111211222112122121222111211122212112221212112111111111111111111111111", "positions_angstrom": [[8.595, 2.858, 5.312], [7.49, 2.323, 7.622], [4.572, 2.184, 7.907], [4.335, 6.715, 12.12], [8.938, 7.068, 8.564], [7.246, 3.088, 6.213], [4.482, 1.883, 6.317], [7.182, 4.684, 6.496], [8.214, 3.286, 11.899], [5.784, 0.054, 9.48], [0.291, 10.341, 7.977], [3.583, 8.041, 5.86], [9.866, 8.601, 6.27], [5.073, 6.066, 6.424], [10.054, 2.414, 5.914], [10.121, 4.914, 11.616], [2.067, 5.49, 12.172], [4.779, 1.351, 9.34], [3.816, 1.311, 12.692], [5.875, 2.416, 5.633], [7.478, 7.368, 6.462], [3.532, 6.531, 6.464], [8.811, 2.454, 8.544], [4.213, 8.343, 11.948], [6.568, 6.095, 6.999], [8.824, 3.796, 9.438], [3.331, 0.729, 9.733], [4.77, 2.491, 12.137], [2.935, 6.519, 7.985], [3.47, 4.998, 10.053], [10.207, 0.818, 5.576], [3.209, 9.513, 6.448], [4.259, 4.012, 12.371], [0.304, 9.006, 11.232], [10.315, 9.969, 12.487], [3.609, 0.277, 15.274], [9.095, 1.172, 9.487], [2.65, 5.409, 5.65], [6.499, 6.269, 8.62], [5.15, 2.353, 10.572], [4.184, 0.282, 6.072], [2.167, 3.931, 6.192], [1.056, 5.848, 9.705], [8.343, 9.506, 8.089], [10.048, 2.59, 7.524], [7.641, 6.875, 9.584], [6.728, 4.25, 14.399], [9.527, 10.202, 8.986], [7.91, 5.834, 10.778], [0.786, 3.398, 5.488], [3.594, 5.316, 11.66], [3.239, 0.187, 13.73], [9.615, 9.168, 10.198], [3.66, 8.508, 10.429], [0.784, 5.947, 11.311], [2.064, 4.099, 7.826], [2.906, 9.676, 9.605], [1.504, 9.684, 10.42], [1.741, 9.798, 5.852], [8.724, 4.426, 10.943], [8.673, 8.107, 7.294], [3.147, 9.31, 8.05], [0.476, 7.494, 11.708], [7.586, 0.082, 11.407], [6.522, 9.667, 10.693], [3.262, 2.797, 5.787], [2.335, 5.307, 8.897], [7.058, 8.259, 10.123], [9.148, 5.876, 16.349], [9.13, 4.533, 17.261], [9.757, 3.175, 16.653], [0.245, 10.005, 6.386], [4.055, 3.015, 24.52], [5.452, 2.955, 20.834], [2.025, 7.687, 20.117], [1.613, 3.014, 24.581], [9.102, 1.094, 20.355], [2.763, 4.764, 24.155], [9.263, 8.264, 22.566], [8.932, 1.383, 16.678], [0.174, 6.513, 23.056], [9.304, 10.019, 24.516], [4.937, 6.576, 20.954], [10.265, 6.419, 20.943], [10.276, 0.201, 17.337], [5.168, 10.054, 20.964], [3.511, 4.042, 16.755], [9.303, 3.018, 24.519], [6.862, 3.016, 24.573], [2.762, 1.264, 24.154], [6.542, 1.266, 22.755], [2.656, 10.356, 20.244], [8.009, 4.766, 24.148], [1.021, 6.362, 19.219], [1.613, 10.012, 24.579], [0.176, 3.016, 23.05], [9.265, 1.272, 22.563], [6.08, 6.853, 19.364], [4.242, 1.177, 20.108], [4.611, 8.17, 18.874], [1.997, 4.977, 20.122], [10.398, 9.993, 21.011], [2.762, 8.263, 24.156], [3.344, 9.155, 13.093], [9.24, 8.452, 20.447], [5.424, 6.516, 23.046], [6.538, 4.766, 22.756], [8.009, 8.265, 24.148], [0.606, 8.991, 14.673], [6.779, 3.086, 19.068], [4.015, 1.266, 22.569], [3.715, 0.312, 18.109], [6.862, 6.516, 24.572], [4.055, 10.018, 24.526], [3.636, 8.629, 20.574], [4.014, 8.27, 22.569], [1.507, 0.486, 18.486], [8.012, 1.266, 24.146], [1.291, 1.265, 22.765], [0.178, 10.014, 23.05], [7.729, 7.039, 20.498], [8.663, 5.124, 20.558], [9.693, 4.935, 18.777], [5.425, 3.016, 23.047], [1.656, 9.121, 17.512], [2.392, 6.217, 17.528], [0.227, 1.618, 19.539], [1.289, 4.766, 22.769], [1.615, 6.513, 24.587], [4.058, 6.516, 24.523], [8.075, 9.918, 19.954], [6.863, 10.017, 24.574], [10.025, 7.769, 18.73], [2.966, 2.64, 20.222], [9.26, 4.772, 22.564], [4.011, 4.77, 22.566], [9.304, 6.515, 24.528], [8.312, 3.078, 20.542], [1.29, 8.26, 22.767], [3.81, 1.876, 16.804], [5.424, 10.017, 23.05], [3.758, 4.397, 20.488], [5.119, 2.271, 18.376], [6.54, 8.267, 22.757], [6.942, 5.877, 15.836], [6.38, 2.803, 14.555], [3.703, 5.425, 17.293], [10.17, 8.549, 16.744], [4.626, 6.333, 16.44], [3.698, 8.779, 16.986], [8.164, 9.74, 16.501], [7.484, 4.16, 17.34], [8.019, 1.624, 18.403], [9.823, 0.709, 14.515], [7.212, 7.934, 15.098], [5.573, 9.187, 11.937], [0.367, 10.263, 13.948], [6.122, 2.243, 13.071], [6.995, 7.689, 17.524], [5.699, 9.55, 16.334], [5.161, 2.52, 15.347], [8.386, 1.397, 12.776], [7.579, 1.92, 14.953], [4.477, 5.291, 18.672], [1.631, 0.576, 13.642], [6.868, 5.01, 19.591], [1.938, 1.862, 17.148], [6.976, 8.778, 16.361]]}, "run_times": ["melt and quench of 2 cells with the learned potential PET-MAD, 64 runs (168 atoms): 2,026 to 5,715 s each on 4 vCPUs (AMD EPYC, Intel Xeon).", "r²SCAN relaxation in VASP, 127 runs (168 atoms): 1,042 to 12,945 s each on 16 vCPUs (AMD EPYC, Intel Xeon).", "HSE06 single point in VASP, 4 runs (168 atoms): 2,112 to 3,821 s each on 16 vCPUs (AMD EPYC)."]}